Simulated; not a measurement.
{"formula": "Mg2CuGa", "space_group": "P2_1/m", "property": "Bader charges", "method": {"name": "r²SCAN, with Bader's analysis of the density", "program": "our DFT code", "known_error": "In our tests on over 100 crystals, our DFT code's and VASP's mean charges of an element differed by 0.01 e in the median, and by about 0.3 e at most, in perchlorates, where our DFT code's match a calculation with all the electrons."}, "notes": ["A Bader charge is not an oxidation state: in a salt it's usually smaller, and in an alloy it also counts how the atoms share the space.", "Our own script averages the atoms' charges, and gives any maximum of the density on a bond between two like atoms of a non-metal or metalloid to those atoms.", "Electrons between the atoms, as in an electride, count as an atom's unless the density has a maximum there."], "values": {"mean_charges_e": {"Mg": 1.51, "Cu": -1.61, "Ga": -1.42}, "mean_basin_volumes_Å3": {"Mg": 7.0, "Cu": 26.1, "Ga": 29.0}}, "structure": {"cell": {"a": 5.375, "b": 4.232, "c": 6.406, "beta": 108.75}, "sites": [["Mg", "2e", 0.1387, 0.25, 0.411], ["Mg", "2e", 0.2251, 0.25, 0.9259], ["Cu", "2e", 0.6124, 0.25, 0.3279], ["Ga", "2e", 0.6445, 0.25, 0.7504]], "relaxed_in": "r²SCAN", "starting_structure": "a calculated one from the Alexandria database"}, "ground_state": {"method": "r²SCAN", "program": "our DFT code", "energy_above_hull_meV_per_atom": 45, "magnetic_order": "none"}, "run_times": {"this_property": ["Our DFT code, r²SCAN single point with Bader charges (8 atoms, 616 k-points): 15 s on 16 vCPUs (AMD EPYC)."]}}